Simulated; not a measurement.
{"formula": "Li2AlO(BO3)", "space_group": "P2_1/c", "property": "surface energy and band edges", "of": {"face": "(1 0 -1)", "termination": "LiAlO, with LiO2 at 0.16 Å beneath it as cut"}, "method": {"name": "r²SCAN on a slab", "program": "dft"}, "notes": ["The cut breaks 6.9 Li–O (1.94 to 2.05 Å) and 3.4 Al–O (1.79 Å) bonds per nm², for the two new faces together.", "The slab is bare and stoichiometric. A learned potential (PET-OMat) chose its cut and starting positions, from which r²SCAN relaxed it.", "The remaining notes are on the crystal's structure and ground state.", "The gap in r²SCAN is typically 20 to 30% too narrow, by our tests."], "caution": "Some of these results are doubtful; see the notes after them.", "values": {"surface_energy_J_per_m2": null, "ionisation_energy_eV": null, "electron_affinity_eV": null}, "structure": {"cell": {"a": 6.282, "b": 5.049, "c": 10.27, "beta": 95.79}, "sites": [["Li", "4e", 0.1061, 0.1368, 0.2882], ["Li", "4e", 0.2257, 0.1714, 0.5721], ["Al", "4e", 0.4988, 0.6489, 0.658], ["B", "4e", 0.2013, 0.6773, 0.4409], ["O", "4e", 0.0505, 0.7022, 0.8598], ["O", "4e", 0.2642, 0.087, 0.9206], ["O", "4e", 0.3026, 0.6942, 0.0495], ["O", "4e", 0.3992, 0.1441, 0.2157]], "relaxed_in": "r²SCAN", "starting_structure": "a measured one from the Crystallography Open Database", "slab": {"atoms": 64, "thickness_A": 11.2, "surface_cell": {"a": 5.05, "b": 11.48, "gamma": 90.0}}}, "ground_state": {"method": "r²SCAN", "program": "dft", "energy_above_hull_meV_per_atom": 13, "magnetic_order": "none"}, "notes_on_the_results": {"notes": ["More than 3.5 Å below the face, neighbouring atoms move 0.7 Å against each other as the slab relaxes, so it may no longer be a piece of this crystal. So its figures are unreliable, and none is given as a value."], "on_the_method": {"known_error": "None applies, since it gives no value."}}, "run_times": {"this_property": ["The learned potential PET-OMat, first guess at the structure, which DFT may not use (32 atoms): 12 s on 4 vCPUs (AMD EPYC).", "The learned potential PET-OMat, screening and relaxations of candidate slabs, 4 runs: from 3.4 min (at most 128 atoms, 1 face) to 11 min (at most 128 atoms, 12 faces) on 16 vCPUs, summing to 29 min.", "r²SCAN relaxation in a fixed cell, 5 runs (cell with vacuum): from 18 s (64 atoms, 12 k-points, 7 steps) to 35 s (64 atoms, 8 k-points, 10 steps) on 16 vCPUs (AMD EPYC), summing to 2.4 min.", "r²SCAN single point, 7 runs (cell with vacuum): from 8 s (64 atoms, 6 k-points) to 33 s (96 atoms, 16 k-points) on 16 vCPUs (AMD EPYC), summing to 1.8 min.", "r²SCAN single point, 3 runs (32 atoms): from 16 s (32 k-points) to 17 s (48 k-points) on 4 vCPUs (AMD EPYC), summing to 50 s.", "r²SCAN single point with band energies, 2 runs (96 atoms, cell with vacuum): 39 s (8 k-points, bands at 18 k-points) and 56 s (16 k-points, bands at 29 k-points) on 16 vCPUs (AMD EPYC).", "r²SCAN single point with band energies, 2 runs (32 atoms, bands at 1 k-point): 11 s (18 k-points) and 15 s (24 k-points) on 4 vCPUs (AMD EPYC).", "HSE06 single point with band energies (32 atoms, 18 k-points, bands at 3 k-points): 17 s on 16 vCPUs (AMD EPYC).", "HSE06 single point, 2 runs (64 atoms, 6 k-points, cell with vacuum): 26 to 36 s each on 16 vCPUs (AMD EPYC).", "Together these used 9.6 vCPU-hours.", "These runs were for 3 cuts of its faces together."]}}